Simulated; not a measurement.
{"material": "amorphous Al₀.₉Ga₀.₁O₁.₅ on 4H-SiC", "family": "amorphous insulators on GaN and silicon carbide", "design": {"channel": "4H-SiC", "host": "Al", "guest": "Ga", "share": 0.1, "nitrogen": 0}, "what": "one cell of amorphous Al₀.₉Ga₀.₁O₁.₅", "formula": "Al45Ga5O75", "method": "Quenched from the melt with the learned potential PET-MAD, which also gave the vibrations, and relaxed with its cell in r²SCAN (our DFT code). The gap with vibrations is from one snapshot, so its difference from the gap at rest is noisy. A gap is at Γ. It passes over one filled level for every 20 anions, and up to as many empty ones that are spread over fewer than ten atoms. Our DFT code is version 0.2.0, and VASP is version 6.6.1, in our patched build r10. PET-MAD gives forces in two ways, as the gradient of its energy and by a quicker direct prediction, which needn't agree with it. This cell was quenched with the gradient, and the glasses in the method's own check against measurements with the direct forces. The optical permittivity is from r²SCAN in VASP.", "check_against_measurements": {"summary": "Barriers for holes were compared with 18 photoemission values from three groups, mostly of simple oxides on GaN. A change of insulator within one group's values was 0.63 eV off, against 1.03 eV for predicting no change, but among the metal oxides alone it was hardly better than predicting no change. Barriers for electrons failed the same check (1.6 eV off, no better than no change), and oxynitrides, the interface's own dipole and the other properties are unchecked.", "properties": {"barrier for holes": {"bar": "missed, with an error in a change of 0.63 eV, where 0.5 was allowed and predicting no change gives 1.03", "least_change_taken_as_resolved": "0.65 eV"}}, "failed": {"barrier for electrons": "an error in a change of 1.63 eV, against a bar of 0.50 and 1.60 for predicting no change"}}, "known_limit": "Against 12 measured cases on GaN and SiC, ten of this method's conduction edges were within about 0.8 eV, as often high as low. MgO's was about 3 eV too low, and that of an oxide of Al and Ti 1.5 eV too high. So a change in the barrier for electrons between insulators was no better than predicting none.", "caveats": ["By our own rule, a cell is partly crystallised if its cations' strongest Bragg peak is over half a perfect crystal's. Glassy ones have 0.15 to 0.4 of it, and some lie between.", "The hybrid's gaps of these glasses can miss those of real films by about 2 eV either way. Silica's is 9.9 eV against a measured 8.9 (Afanas'ev and Stesmans, 2000), and MgO's barriers on GaN are 2.3 eV for holes and 0.1 for electrons, against a measured 1.2 and 2.8 (Supardan and colleagues, 2019)."], "quench_ps": 13.8, "partly_crystallised": false, "density_g_cm3": 3.157, "optical_permittivity_zz": 2.745, "gap_ev": {"r2scan": 3.841, "hse06": 4.972, "dielectric_dependent_pbe0": 6.88, "dielectric_dependent_pbe0_with_vibrations": 6.578}, "cations": {"Al": {"anions_around": 4.489, "median_bond_angstrom": 1.812}, "Ga": {"anions_around": 4.0, "median_bond_angstrom": 1.87}}, "largest_force_left_ev_angstrom": 0.044, "structure_from_learned_potential": {"lattice_angstrom": [[11.34, 0.0, 0.0], [0.0, 11.34, 0.0], [0.0, 0.0, 11.34]], "sites_fractional": [["Al", 0.4807, 0.6092, 0.718], ["O", 0.1483, 0.8516, 0.3945], ["O", 0.849, 0.6058, 0.61], ["O", 0.3452, 0.7216, 0.4712], ["Al", 0.3519, 0.0566, 0.5488], ["O", 0.7464, 0.72, 0.9426], ["O", 0.3262, 0.3912, 0.0197], ["Al", 0.6627, 0.6411, 0.0825], ["O", 0.1186, 0.2304, 0.857], ["Ga", 0.9282, 0.3422, 0.3909], ["Al", 0.0838, 0.7743, 0.2644], ["O", 0.5018, 0.343, 0.7706], ["O", 0.6721, 0.4656, 0.4936], ["Al", 0.1954, 0.3007, 0.9801], ["O", 0.1795, 0.8363, 0.7251], ["Al", 0.298, 0.0218, 0.9819], ["O", 0.2995, 0.175, 0.0093], ["O", 0.5044, 0.3811, 0.1802], ["O", 0.5405, 0.2276, 0.0504], ["O", 0.4936, 0.3006, 0.492], ["O", 0.9249, 0.2353, 0.2643], ["Al", 0.4881, 0.3176, 0.3328], ["O", 0.9721, 0.4909, 0.0438], ["Ga", 0.0889, 0.2273, 0.2444], ["O", 0.6714, 0.3593, 0.9121], ["Al", 0.7663, 0.9534, 0.7325], ["O", 0.8317, 0.2775, 0.4977], ["O", 0.8158, 0.0628, 0.6208], ["Al", 0.6279, 0.3652, 0.0646], ["O", 0.1764, 0.6434, 0.9786], ["Al", 0.0596, 0.0898, 0.6166], ["Al", 0.8473, 0.0205, 0.0197], ["O", 0.6023, 0.132, 0.8448], ["Al", 0.4913, 0.8922, 0.1407], ["Al", 0.6873, 0.8054, 0.4238], ["O", 0.0903, 0.3278, 0.3979], ["Al", 0.1795, 0.6952, 0.4593], ["Al", 0.2937, 0.708, 0.2058], ["O", 0.8039, 0.6247, 0.1513], ["O", 0.6279, 0.5455, 0.7497], ["Al", 0.5257, 0.8288, 0.6255], ["Al", 0.8464, 0.2206, 0.6496], ["Al", 0.3983, 0.2726, 0.0979], ["O", 0.1988, 0.0679, 0.549], ["O", 0.7949, 0.8998, 0.104], ["Al", 0.8943, 0.7207, 0.4886], ["O", 0.7399, 0.1125, 0.1065], ["Al", 0.6132, 0.1055, 0.9987], ["O", 0.4152, 0.7945, 0.2544], ["Al", 0.3333, 0.0701, 0.2546], ["O", 0.3587, 0.9863, 0.1237], ["O", 0.4245, 0.152, 0.6458], ["O", 0.727, 0.8272, 0.2802], ["O", 0.0581, 0.4516, 0.6482], ["Ga", 0.4955, 0.0518, 0.7561], ["O", 0.9441, 0.7431, 0.338], ["Al", 0.6791, 0.8563, 0.9845], ["O", 0.3853, 0.2166, 0.2534], ["Al", 0.4194, 0.3309, 0.6366], ["O", 0.5786, 0.685, 0.5977], ["O", 0.1781, 0.9266, 0.9515], ["O", 0.4246, 0.5022, 0.6138], ["Al", 0.6441, 0.27, 0.7918], ["O", 0.4342, 0.7565, 0.743], ["Al", 0.855, 0.7661, 0.2034], ["O", 0.3714, 0.9837, 0.8428], ["Al", 0.1106, 0.7946, 0.0258], ["Al", 0.8684, 0.4777, 0.1497], ["O", 0.1726, 0.0905, 0.288], ["O", 0.4238, 0.4831, 0.3546], ["O", 0.3574, 0.9997, 0.3968], ["O", 0.5608, 0.9625, 0.0044], ["O", 0.2526, 0.3267, 0.638], ["O", 0.3915, 0.9235, 0.615], ["O", 0.016, 0.2332, 0.6479], ["O", 0.3651, 0.5993, 0.1217], ["O", 0.746, 0.6656, 0.4391], ["O", 0.9988, 0.038, 0.4774], ["O", 0.8129, 0.8649, 0.497], ["O", 0.5587, 0.9904, 0.2383], ["O", 0.2003, 0.8142, 0.1529], ["Ga", 0.1589, 0.4035, 0.5235], ["Al", 0.9834, 0.1531, 0.8559], ["O", 0.1818, 0.6547, 0.3031], ["Al", 0.1253, 0.3395, 0.7422], ["Al", 0.7089, 0.9744, 0.2291], ["Al", 0.6945, 0.579, 0.6058], ["O", 0.7638, 0.9713, 0.8955], ["O", 0.1585, 0.4367, 0.874], ["O", 0.7605, 0.357, 0.1447], ["Al", 0.3244, 0.8634, 0.747], ["Al", 0.5602, 0.4676, 0.8674], ["O", 0.5901, 0.5177, 0.0223], ["O", 0.5796, 0.7711, 0.0804], ["O", 0.8398, 0.8201, 0.7301], ["O", 0.6901, 0.2666, 0.6468], ["O", 0.027, 0.0297, 0.7566], ["O", 0.9752, 0.0879, 0.9933], ["O", 0.0434, 0.6877, 0.5479], ["O", 0.8683, 0.4737, 0.3139], ["O", 0.6086, 0.5887, 0.2409], ["Al", 0.0865, 0.904, 0.8234], ["Al", 0.7685, 0.2155, 0.2379], ["O", 0.971, 0.6087, 0.8174], ["O", 0.2238, 0.5442, 0.495], ["Al", 0.9915, 0.5893, 0.6634], ["O", 0.8493, 0.2133, 0.8062], ["Al", 0.8449, 0.0152, 0.4717], ["O", 0.5529, 0.863, 0.4673], ["Al", 0.8745, 0.7349, 0.8518], ["Al", 0.4142, 0.8476, 0.3995], ["Al", 0.1393, 0.0025, 0.415], ["Al", 0.4712, 0.5279, 0.211], ["O", 0.9965, 0.8142, 0.9116], ["O", 0.7814, 0.065, 0.3352], ["O", 0.6498, 0.2727, 0.3377], ["O", 0.4214, 0.5533, 0.861], ["O", 0.609, 0.9375, 0.7041], ["Al", 0.3772, 0.562, 0.4805], ["O", 0.9944, 0.784, 0.1349], ["Al", 0.3115, 0.543, 0.9743], ["O", 0.1299, 0.3031, 0.1184], ["Al", 0.6635, 0.3086, 0.4972], ["Al", 0.0592, 0.5437, 0.9337], ["Ga", 0.7167, 0.5354, 0.3499]]}, "structure_after_r2scan": {"lattice_angstrom": [[11.307, 0.053, 0.104], [0.053, 11.49, -0.142], [0.104, -0.142, 11.188]], "sites_fractional": [["Al", 0.478, 0.6114, 0.7207], ["O", 0.1486, 0.8517, 0.3961], ["O", 0.8477, 0.6067, 0.6132], ["O", 0.3438, 0.7208, 0.4711], ["Al", 0.3507, 0.055, 0.5512], ["O", 0.7502, 0.7212, 0.9404], ["O", 0.3279, 0.3886, 0.019], ["Al", 0.6624, 0.6422, 0.0854], ["O", 0.121, 0.2305, 0.8556], ["Ga", 0.9275, 0.3435, 0.3914], ["Al", 0.0835, 0.7745, 0.265], ["O", 0.4906, 0.3468, 0.7725], ["O", 0.6736, 0.4667, 0.4936], ["Al", 0.1977, 0.3, 0.9793], ["O", 0.1777, 0.8368, 0.7206], ["Al", 0.2976, 0.0221, 0.9833], ["O", 0.3012, 0.1744, 0.0096], ["O", 0.5068, 0.3796, 0.1785], ["O", 0.5451, 0.2239, 0.0479], ["O", 0.4955, 0.3049, 0.4938], ["O", 0.9245, 0.2333, 0.2646], ["Al", 0.4906, 0.3198, 0.3332], ["O", 0.9728, 0.4883, 0.0399], ["Ga", 0.0901, 0.2255, 0.2438], ["O", 0.6655, 0.3602, 0.9065], ["Al", 0.7675, 0.9529, 0.7299], ["O", 0.8328, 0.2819, 0.5019], ["O", 0.8163, 0.065, 0.6239], ["Al", 0.6293, 0.3629, 0.062], ["O", 0.1755, 0.6414, 0.9777], ["Al", 0.0565, 0.0896, 0.6167], ["Al", 0.85, 0.0186, 0.0203], ["O", 0.6004, 0.1305, 0.8401], ["Al", 0.4903, 0.8929, 0.1409], ["Al", 0.6878, 0.8049, 0.424], ["O", 0.0906, 0.3296, 0.3936], ["Al", 0.1784, 0.6958, 0.4598], ["Al", 0.2942, 0.7083, 0.2052], ["O", 0.8041, 0.623, 0.1516], ["O", 0.6247, 0.546, 0.7503], ["Al", 0.5235, 0.8255, 0.6261], ["Al", 0.8455, 0.2228, 0.6552], ["Al", 0.4011, 0.271, 0.0963], ["O", 0.1977, 0.0667, 0.5512], ["O", 0.7955, 0.9004, 0.1027], ["Al", 0.8932, 0.7234, 0.4934], ["O", 0.7405, 0.1114, 0.1073], ["Al", 0.6183, 0.1004, 0.9938], ["O", 0.4133, 0.7964, 0.2531], ["Al", 0.3381, 0.0725, 0.2568], ["O", 0.3584, 0.9864, 0.1239], ["O", 0.4272, 0.1494, 0.6444], ["O", 0.7273, 0.8273, 0.2795], ["O", 0.0565, 0.4499, 0.6462], ["Ga", 0.495, 0.0483, 0.7522], ["O", 0.9437, 0.743, 0.3401], ["Al", 0.6814, 0.8556, 0.9852], ["O", 0.3879, 0.218, 0.2545], ["Al", 0.4155, 0.3372, 0.6349], ["O", 0.5762, 0.6828, 0.599], ["O", 0.1803, 0.9249, 0.9509], ["O", 0.4192, 0.5057, 0.6162], ["Al", 0.6259, 0.2695, 0.7898], ["O", 0.4303, 0.7579, 0.7455], ["Al", 0.8561, 0.7634, 0.2046], ["O", 0.3711, 0.9848, 0.8421], ["Al", 0.1125, 0.794, 0.0239], ["Al", 0.8687, 0.4754, 0.1478], ["O", 0.1757, 0.0917, 0.2885], ["O", 0.4256, 0.4814, 0.3552], ["O", 0.3567, 0.9988, 0.3972], ["O", 0.5622, 0.961, 0.0042], ["O", 0.2525, 0.3266, 0.6317], ["O", 0.3904, 0.9222, 0.6145], ["O", 0.0165, 0.2332, 0.6467], ["O", 0.3647, 0.5955, 0.1231], ["O", 0.7469, 0.6671, 0.4413], ["O", 0.9988, 0.0366, 0.4755], ["O", 0.8098, 0.8672, 0.4999], ["O", 0.5572, 0.9895, 0.2414], ["O", 0.2015, 0.8123, 0.1513], ["Ga", 0.161, 0.4055, 0.5192], ["Al", 0.9858, 0.1545, 0.8612], ["O", 0.1804, 0.6557, 0.3016], ["Al", 0.1227, 0.336, 0.7385], ["Al", 0.7083, 0.9737, 0.2315], ["Al", 0.6939, 0.58, 0.607], ["O", 0.7629, 0.9748, 0.8953], ["O", 0.1614, 0.4349, 0.8717], ["O", 0.7629, 0.3557, 0.1403], ["Al", 0.3211, 0.8648, 0.7479], ["Al", 0.5577, 0.4716, 0.8694], ["O", 0.5909, 0.5184, 0.0264], ["O", 0.5808, 0.7719, 0.0808], ["O", 0.8471, 0.8231, 0.7283], ["O", 0.6878, 0.2671, 0.6491], ["O", 0.0282, 0.0312, 0.7582], ["O", 0.978, 0.086, 0.9969], ["O", 0.0416, 0.6871, 0.5489], ["O", 0.8689, 0.4724, 0.3126], ["O", 0.6067, 0.5915, 0.2451], ["Al", 0.0853, 0.9063, 0.823], ["Al", 0.7701, 0.2162, 0.2344], ["O", 0.9738, 0.6105, 0.8172], ["O", 0.2223, 0.5455, 0.493], ["Al", 0.9912, 0.5872, 0.6612], ["O", 0.8549, 0.2164, 0.8124], ["Al", 0.8448, 0.0144, 0.4722], ["O", 0.5505, 0.8572, 0.4672], ["Al", 0.8786, 0.7372, 0.8491], ["Al", 0.4111, 0.8468, 0.4016], ["Al", 0.1422, 0.0021, 0.4137], ["Al", 0.4729, 0.5259, 0.2091], ["O", 0.9972, 0.8172, 0.9119], ["O", 0.7824, 0.0626, 0.337], ["O", 0.6524, 0.2735, 0.3367], ["O", 0.4207, 0.5575, 0.8651], ["O", 0.6105, 0.9325, 0.7023], ["Al", 0.376, 0.5637, 0.4814], ["O", 0.9948, 0.7836, 0.1349], ["Al", 0.3088, 0.5393, 0.9762], ["O", 0.1268, 0.3029, 0.1179], ["Al", 0.6653, 0.3114, 0.4986], ["Al", 0.0603, 0.5428, 0.9307], ["Ga", 0.7172, 0.5374, 0.3501]]}, "run_times": ["r²SCAN and HSE06 on the channel's crystal in our DFT code (8 atoms): 8 s on 16 vCPUs (Intel Xeon).", "melt and quench of the insulator on the channel with PET-MAD, 10 runs (295 atoms): 742 to 1,776 s each on 16 vCPUs (AMD EPYC, Intel Xeon).", "r²SCAN relaxation of the stack in our DFT code, 10 runs (391 atoms): 136 to 363 s each on 16 vCPUs (AMD EPYC, Intel Xeon).", "melt, quench and vibrations of the glass with PET-MAD, on its energy's gradient, 6 runs (125 atoms): 6,760 to 6,919 s each on 4 vCPUs (AMD EPYC).", "r²SCAN relaxation of the glass in our DFT code, 6 runs (125 atoms): 109 to 301 s each on 16 vCPUs (AMD EPYC).", "levels of the glass in our DFT code, once with HSE06 and twice with dielectric-dependent PBE0, 6 runs (125 atoms): 171 to 451 s each on 16 vCPUs (AMD EPYC, Intel Xeon)."]}